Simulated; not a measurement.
{"formula": "C32H34N4O2", "space_group": "P-1", "property": "magnetic ground state among collinear orders", "method": {"name": "r²SCAN+rVV10", "program": "dft", "known_error": "On insulators without a U in our tests, it told rightly whether a magnet has a net moment or is an antiferromagnet in 124 of 135, missed measured ordered moments by 0.4 μB on average, and gave an order to 9 of 22 that really have none. Its competing phases and elements may have used any of our builds. Put on one zero, their energies agreed within 0.13 meV per atom in nine of ten, but about one magnetic run in fifty ended in another state."}, "notes": ["The formula unit of a net moment is C₁₆H₁₇ON₂.", "The moments are spins alone, and a site's is that within a sphere whose radius is about 0.4 of its atom's shortest bond.", "A label such as N1 counts that element's sites, in the structure's order."], "caution": "Some of these results are doubtful; see the notes after them.", "structure": {"cell": {"a": 5.807, "b": 6.275, "c": 18.365, "alpha": 89.87, "beta": 90.29, "gamma": 80.27}, "sites": [["C", "2i", 0.0093, 0.4594, 0.364], ["C", "2i", 0.01, 0.1743, 0.5917], ["C", "2i", 0.0355, 0.6992, 0.1026], ["C", "2i", 0.0931, 0.6577, 0.3623], ["C", "2i", 0.1732, 0.5679, 0.5914], ["C", "2i", 0.1941, 0.2016, 0.5473], ["C", "2i", 0.2295, 0.2323, 0.8982], ["C", "2i", 0.2667, 0.6916, 0.3124], ["C", "2i", 0.2781, 0.3982, 0.5467], ["C", "2i", 0.3255, 0.2562, 0.9749], ["C", "2i", 0.3035, 0.897, 0.7423], ["C", "2i", 0.3459, 0.351, 0.8428], ["C", "2i", 0.3288, 0.1579, 0.1818], ["C", "2i", 0.4032, 0.7237, 0.2652], ["C", "2i", 0.4355, 0.9855, 0.8043], ["C", "2i", 0.4585, 0.2205, 0.7917], ["H", "2i", 0.0549, 0.9777, 0.4075], ["H", "2i", 0.0894, 0.3297, 0.3289], ["H", "2i", 0.0779, 0.5292, 0.0875], ["H", "2i", 0.107, 0.7193, 0.1567], ["H", "2i", 0.1138, 0.7955, 0.0631], ["H", "2i", 0.1324, 0.9971, 0.7343], ["H", "2i", 0.2345, 0.1684, 0.0137], ["H", "2i", 0.2408, 0.7183, 0.5906], ["H", "2i", 0.2232, 0.1663, 0.231], ["H", "2i", 0.2948, 0.4272, 0.9894], ["H", "2i", 0.2778, 0.0713, 0.5128], ["H", "2i", 0.2322, 0.0948, 0.138], ["H", "2i", 0.2813, 0.7311, 0.7536], ["H", "2i", 0.3362, 0.5242, 0.8474], ["H", "2i", 0.3537, 0.3213, 0.1677], ["H", "2i", 0.4032, 0.8981, 0.6921], ["H", "2i", 0.5125, 0.196, 0.9784], ["O", "2i", 0.2216, 0.8482, 0.9013], ["N", "2i", 0.294, 0.0073, 0.8717], ["N", "2i", 0.4661, 0.4094, 0.5005]], "relaxed_in": "r²SCAN+rVV10", "starting_structure": "a measured one from the Crystallography Open Database"}, "values": {"magnetic_order": "antiferromagnetic", "kind_of_order_is_decided_in_this_method": false, "net_moment_μB_per_formula_unit": 0.0, "site_moments_μB": {"O": [0.26, -0.26], "N1": [0.25, -0.25]}, "list_of_orders": [{"order": "spins opposed in none of the O–O pairs at 4.68 Å, all of the N1–O pairs at 5.18 Å and all of the N1–N1 pairs at 13.87 Å", "energy_meV_per_magnetic_atom": -0.3}, {"order": "spins opposed in none of the O–O pairs at 4.68 Å, all of the N1–O pairs at 5.18 Å and none of the N1–N1 pairs at 13.87 Å", "energy_meV_per_magnetic_atom": -0.3}, {"order": "spins opposed in all of the O–O pairs at 4.68 Å, all of the N1–O pairs at 5.18 Å and none of the N1–N1 pairs at 13.87 Å", "energy_meV_per_magnetic_atom": -0.2}, {"order": "the ground state's order (spins opposed in all of the O–O pairs at 4.68 Å, all of the N1–O pairs at 5.18 Å and all of the N1–N1 pairs at 13.87 Å)", "energy_meV_per_magnetic_atom": -0.2}, {"order": "parallel spins", "energy_meV_per_magnetic_atom": 0}]}, "ground_state": {"method": "r²SCAN+rVV10", "program": "dft", "energy_above_hull_meV_per_atom": 281}, "notes_on_the_results": {"notes": ["By their coarse meshes of k-points, the list's energies can be several meV off.", "Its volume ends 6% smaller than in the measured structure from which it began. The calculation leaves out thermal and zero-point expansion.", "The magnetic order is undecided, since the lowest states are too close to rank with confidence. One of them has a net moment of 1.0 μB per formula unit, and the values are for another. Spins are parallel out to 1.27 Å, and opposed in all of the O–O pairs at 4.68 Å and in all of the N1–O pairs at 5.14 Å. The spins form alternating (001) layers, 4.2 to 14.2 Å apart.", "This is the lowest state found from 18 collinear starts. The list's distances and energies, per magnetic atom, are from rougher runs with fewer k-points, on the structure relaxed from parallel spins. With the full k-points, and relaxed only where that promised a gain, this state lies 0.2 meV per magnetic atom below parallel spins. Relaxing this order promised next to no gain, so its structure is the one to which the parallel start relaxed. The order that is lowest in the list has no final run to set against this one, so the pattern of the opposed spins is in doubt. In the rougher runs, an opposed order at −0.3 meV per magnetic atom has a gap in r²SCAN+rVV10 that is 0.07 eV wider than parallel spins'. The list leaves out further states, from −0.2 up. The atoms that count as magnetic here are all of the O and half of the N.", "Where a spin is spread over several atoms, as here, the gap in r²SCAN+rVV10 was typically about half of HSE06's in our tests."]}}